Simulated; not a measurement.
{"formula": "BaTaO3", "space_group": "Pm-3m", "property": "Bader charges", "method": {"name": "r²SCAN, with Bader's analysis of the density", "program": "our DFT code", "known_error": "In our tests on over 100 crystals, our DFT code's and VASP's mean charges of an element differed by 0.01 e in the median, and by about 0.3 e at most, in perchlorates, where our DFT code's match a calculation with all the electrons."}, "notes": ["A Bader charge is not an oxidation state: in a salt it's usually smaller, and in an alloy it also counts how the atoms share the space.", "Our own script averages the atoms' charges, and gives any maximum of the density on a bond between two like atoms of a non-metal or metalloid to those atoms.", "Electrons between the atoms, as in an electride, count as an atom's unless the density has a maximum there.", "The values leave out spin–orbit coupling."], "values": {"mean_charges_e": {"Ba": 1.55, "Ta": 2.59, "O": -1.38}, "mean_basin_volumes_Å3": {"Ba": 21.1, "Ta": 10.1, "O": 12.4}}, "structure": {"cell": {"a": 4.092}, "sites": [["Ba", "1a", 0, 0, 0], ["Ta", "1b", 0.5, 0.5, 0.5], ["O", "3c", 0, 0.5, 0.5]], "relaxed_in": "r²SCAN", "starting_structure": "a calculated one from the Materials Project"}, "ground_state": {"method": "r²SCAN", "program": "our DFT code", "energy_above_hull_meV_per_atom": 40, "magnetic_order": "none"}, "run_times": {"this_property": ["Our DFT code, r²SCAN single point with Bader charges (5 atoms, 1,372 k-points): 6 s on 4 vCPUs (AMD EPYC)."]}}